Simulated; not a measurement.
{"formula": "GaCrTaO6", "space_group": "P4_2nm", "property": "lattice thermal conductivity", "of": {"temperature_K": 300}, "method": {"name": "harmonic phonons by finite displacements in r²SCAN+U", "program": "Our DFT code for the forces and phonopy 4.13 for the interpolation, with our own scripts for the force constants and sums", "known_error": "In our tests of r²SCAN, 11 of 136 crystals with a measured structure had an imaginary mode, and in 7 crystals whose lowest mode was at 20i to 73i cm⁻¹, VASP's lay within 9 cm⁻¹ of it."}, "notes": ["The values leave out spin–orbit coupling.", "The remaining notes are on the crystal's structure and ground state.", "r²SCAN+U can choose the wrong magnetic order, or give one to a crystal that really has none."], "caution": "Some of these results are doubtful; see the notes after them.", "structure": {"cell": {"a": 4.56, "c": 8.979}, "sites": [["Ga", "2a", 0, 0, 0], ["Cr", "2a", 0, 0, 0.3315], ["Ta", "2a", 0, 0, 0.6624], ["O", "4c", 0.1937, 0.1937, 0.1705], ["O", "4c", 0.1968, 0.1968, 0.4971], ["O", "4c", 0.2061, 0.2061, 0.8316]], "relaxed_in": "r²SCAN+U (U = 1 eV on Cr)", "starting_structure": "a calculated one from the Alexandria database"}, "values": {"conductivity_W_per_m_K": null}, "ground_state": {"method": "r²SCAN+U", "program": "our DFT code", "energy_above_hull_meV_per_atom": 58, "magnetic_order": "ferromagnetic", "kind_of_order_is_decided_in_this_method": false}, "notes_on_the_results": {"notes": ["No conductivity was calculated, since the Boltzmann equation needs every phonon to be real.", "There are imaginary modes at 4 of the 6 wavevectors that were calculated. The lowest calculated mode is 168i cm⁻¹ at Γ. It has 72% of its kinetic energy on O and 22% on Ta. O moves furthest. So the crystal would distort at 0 K, unless zero-point motion prevents it. Heat can make such a structure stable, which harmonic phonons can't show.", "The remaining notes are on the crystal's structure and ground state.", "The magnetic order is undecided, since the lowest states are too close to rank with confidence.", "The gap depends on the order: in r²SCAN+U and on the same k-points, another state, with opposed spins and no net moment, has a gap that is 0.32 eV wider.", "In our tests on oxides of tetravalent or pentavalent Cr, so narrow a gap in r²SCAN with a U was typically a quarter of HSE06's. So it may be several times too narrow, though the only one that we could set against measurement was too wide."]}, "run_times": {"this_property": ["Our DFT code, r²SCAN+U single point, 74 runs (spin-polarised): from 29 s (18 atoms, 512 k-points) to 5.5 min (36 atoms, 256 k-points) on 16 vCPUs (AMD EPYC), summing to 4.4 h.", "Our DFT code, PBEsol+U single point, 10 runs (18 atoms, spin-polarised): from 12 s (75 k-points) to 33 s (192 k-points) on 4 vCPUs (AMD EPYC), summing to 3.4 min.", "Our DFT code, PBEsol+U search for the lowest filling of the orbitals, 2 runs (18 atoms, 18 k-points, spin-polarised, light settings): 11 to 32 s each on 4 vCPUs (AMD EPYC).", "Our DFT code, PBEsol+U relaxation (18 atoms, 100 k-points, spin-polarised, 5 steps): 16 s on 16 vCPUs (AMD EPYC).", "Our DFT code, PBEsol+U single point with band energies (18 atoms, 192 k-points, bands at 74 k-points, spin-polarised): 18 s on 16 vCPUs (AMD EPYC).", "Our DFT code, PBEsol+U single point with band energies, 2 runs (18 atoms, 192 k-points, bands at 6 k-points, spin-polarised): 37 to 39 s each on 4 vCPUs (AMD EPYC).", "Our DFT code, PBEsol+U DFPT permittivity and Born charges with their ground state (18 atoms, 192 k-points, further k-points of its own for the field's response, spin-polarised): 85 s on 16 vCPUs (AMD EPYC).", "phonopy, phonon spectrum and thermal properties from given force constants (18 atoms): 5 s on 4 vCPUs (Intel Xeon).", "phonopy, phonon density of states from given force constants (18 atoms): 2 s on 4 vCPUs (Intel Xeon).", "Together these used 71 vCPU-hours."]}}